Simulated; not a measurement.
{"formula": "TiRh5P", "space_group": "P4/mmm", "property": "electric field gradients and quadrupole couplings", "method": {"name": "r²SCAN", "program": "dft", "known_error": "In our tests on 74 crystals, 83 quadrupole couplings of various elements lay typically 10% from the measured ones, and within 25% four times in five, though small ones can be far off."}, "notes": ["The gradients are for atoms at rest. Vzz is the tensor's principal value of largest size. A coupling is the size of eQVzz/h, for the isotope's tabulated quadrupole moment Q (Stone, IAEA, INDC(NDS)-0833, 2021). A site's number counts its element's sites in the structure's order."], "caution": "Some of these results are doubtful; see the notes after them.", "structure": {"cell": {"a": 3.859, "c": 6.576}, "sites": [["Ti", "1a", 0, 0, 0], ["Rh", "1c", 0.5, 0.5, 0], ["Rh", "4i", 0, 0.5, 0.2903], ["P", "1d", 0.5, 0.5, 0.5]], "relaxed_in": "r²SCAN", "starting_structure": "a calculated one from the Open Quantum Materials Database"}, "values": {"sites": {"Ti": {"Vzz_1e21_V_per_m2": -1.2, "asymmetry": 0.0, "Vzz_axis": "along c", "isotope": "49Ti", "quadrupole_coupling_size_MHz": 7.19, "highest_NQR_line_MHz": 1.54}, "Rh1": {"Vzz_1e21_V_per_m2": -11.6, "asymmetry": 0.0}, "Rh2": {"Vzz_1e21_V_per_m2": 2.06, "asymmetry": 0.68}, "P": {"Vzz_1e21_V_per_m2": 1.94, "asymmetry": 0.0}}}, "ground_state": {"method": "r²SCAN", "program": "dft", "energy_above_hull_meV_per_atom": 24, "magnetic_order": "none"}, "notes_on_the_results": {"notes": ["At Rh1, Rh2 and P, a coarser mesh of k-points may change the gradient by up to a quarter, or by 0.04 × 10²¹ V/m² where it is small."]}, "run_times": {"this_property": ["r²SCAN single point with electric field gradients (7 atoms, 4,046 k-points): 14 s on 16 vCPUs (AMD EPYC).", "r²SCAN single point with electric field gradients (7 atoms, 1,960 k-points): 14 s on 4 vCPUs (AMD EPYC).", "Together these used 4.7 vCPU-minutes."]}}